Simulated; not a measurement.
{"step": "a step that breaks Si1–Si169 and H254–H255 and forms Si1–H255, Si6–H255 and Si169–H254, which the search gave in place of the N vacancy + H₂ → 2 H on its cations, in a cell of charge +1", "site": "a vacancy of N", "place": "0.5 Å into the Si from interface 2, Si(001) under Si₃N₄", "stack": "Si₃N₄ on Si(001)", "model": "The clean cell has 253 atoms and is 11.5 × 11.5 Å in the plane. It repeats 19 Å of Si and 10 Å of amorphous Si₃N₄, with no vacuum. In the plane the Si has r²SCAN's lattice constant (a = 5.444 Å). The film is one small network of about 2.9 g/cm³, which stands in for the glass. 12% of its atoms are H, which its band edges and permittivity leave out. The channel's atoms with one, two and three bonds to N number 1, 6 and 2 at interface 1, and 2, 5 and 3 at interface 2. The cell has one twofold N atom and one fourfold N atom. The cell is one of 48 networks that were annealed by switching bonds under a model of springs, with 18 H atoms on chosen sorts of site. The learned potential PET-MAD relaxed the lowest, and r²SCAN chose among eight for a low energy, a clean gap, a small field in the channel and a usual density. The cell was aged until 47 anneals and pushes with PET-MAD proposed nothing that r²SCAN put 0.01 eV lower. r²SCAN then relaxed its atoms and its period. A real interface has many local structures, and this is only one.", "method": "Plane-wave PAW DFT in our DFT code, with waves that fade out about a cutoff of 510 eV and end at 561, the one k-point (¼, ¼, ¼) and 0.01 eV of Gaussian smearing. A model of springs sketched routes for this step, with its possible partners and the sides from which they meet. PET-MAD and another learned potential followed those, and proposed 3 routes. The meta-GGA r²SCAN took a single point at each one's top, and relaxed the ends of each, with all atoms free in a fixed lattice. It ran a climbing-image nudged elastic band of five inner images on 1 of them. The screened hybrid HSE06 then relaxed that route's ends and band again. The values in the double range-separated hybrid HISS are single points on HSE06's structures. A charge's periodic images are removed by this study's own solution of Komsa and Pasquarello's model for layered dielectrics. A band edge is the bulk's in the same functional, lined up by the potential in its layer. Every functional's start, top and end were solved with a search for lower electronic states. This is one step at one site of one model, and another mechanism can be lower. The energies have no vibrations, tunnelling or temperature.", "known_errors": "Against 10 measured activation energies of H₂'s reaction with dangling bonds and of the H's loss, with zero-point terms, HSE06 was 0.35 eV off on average (16% of their size). That missed our marks, but beat predicting no change between like cases. The others' mean misses were: HISS 0.36 eV (17%), r²SCAN 0.39 eV (18%). At the Si and Ge of a channel, its barriers counted from H₂ in the gas were on average 0.33 eV too low (21%), and its energies to free an H atom 0.48 eV too high (18%). Some of the measured barriers count from H₂ dissolved in the oxide, which could move that first error by 0.1 eV (6%) either way. Those are all in Si, SiGe, SiC or SiO₂, and no other material's, passivant's or step's energy was checked. In 162 cases drawn at random, a wider search from another seed found a top over 0.1 eV lower in r²SCAN for 11, by up to 1.05 eV (65% of its barrier). In 124 cases, VASP's r²SCAN barrier on the same structures differed by 0.01 eV on average (0.9%).", "notes": ["The path was begun for the named step, so a more direct one between these ends can be much lower.", "In HSE06 and r²SCAN the step between the relaxed ends differs from its name, as Si1–Si169 also breaks, Si1–H255 also forms and Si1–H254 is parted at both ends."], "conventions": "The reaction energy is the end's less the start's. Each is this route's own local minimum, with the reactants or the products side by side, and their lowest form can lie well under it. Atoms keep their numbers in the clean stack, but for added ones and the site's own H, which follow those, and z runs across the layers. Each near atom is given in one periodic image, so a bond may cross the cell's edge. An IAO charge is an atom's charge in our DFT code's intrinsic atomic orbitals. This thin cell's gap is wider than the bulk's, so it can hold a carrier on atoms that it would leave in a thick layer.", "bonds_in_HSE06": {"broken": ["Si1–Si169", "H254–H255"], "formed": ["Si1–H255", "Si6–H255", "Si169–H254"]}, "barrier_eV": {"HSE06": 0.39, "HISS": 0.47, "r²SCAN": 0.4}, "reverse_barrier_eV": {"HSE06": 1.46, "HISS": 1.64, "r²SCAN": 1.46}, "reaction_energy_eV": {"HSE06": -1.07, "HISS": -1.17, "r²SCAN": -1.07}, "agreement_of_the_functionals": {"spread_of_the_barrier": "0.08 eV, or 21% of HSE06's barrier", "all_give_the_reaction_energy_one_sign": true}, "paths": {"HSE06": {"distance_along_it_angstrom": [0.0, 1.02, 2.2, 2.92, 3.79, 4.69, 5.54], "uncorrected_energy_eV": [0.0, 0.2, 0.36, 0.37, -0.48, -0.94, -1.09], "lengths_angstrom": {"Si1–Si169": [2.49, 2.48, 2.52, 2.59, 2.93, 3.21, 3.26], "Si1–H254": [3.22, 2.58, 2.16, 1.99, 1.88, 2.12, 2.39], "Si1–H255": [2.8, 2.69, 2.57, 2.38, 2.39, 2.09, 1.7], "Si6–H255": [2.51, 2.3, 1.75, 1.64, 1.5, 1.57, 1.78], "Si169–H254": [2.73, 2.44, 2.29, 2.12, 1.54, 1.45, 1.45], "H254–H255": [0.75, 0.75, 0.81, 0.87, 1.48, 1.71, 1.87]}}, "r²SCAN": {"distance_along_it_angstrom": [0.0, 0.63, 1.33, 2.1, 3.12, 4.06, 5.11], "uncorrected_energy_eV": [0.0, 0.08, 0.3, 0.39, -0.08, -0.83, -1.08], "lengths_angstrom": {"Si1–Si169": [2.5, 2.49, 2.5, 2.53, 2.82, 3.14, 3.27], "Si1–H254": [3.25, 2.85, 2.4, 2.12, 1.84, 1.98, 2.4], "Si1–H255": [2.83, 2.71, 2.76, 2.65, 2.48, 2.2, 1.71], "Si6–H255": [2.51, 2.44, 2.18, 1.76, 1.5, 1.54, 1.77], "Si169–H254": [2.76, 2.54, 2.37, 2.26, 1.65, 1.47, 1.45], "H254–H255": [0.74, 0.75, 0.76, 0.82, 1.3, 1.69, 1.88]}}}, "hydrogen's_vibrations_in_r²SCAN": {"moving_atoms_with_all_others_held": ["H254", "H255"], "harmonic_modes_per_cm": {"start": [426, 462, 584, 681, 779, 4327], "top": [152, 500, 596, 694, 1083, 3146], "end": [659, 715, 751, 986, 1094, 2370]}, "note": "The top's unstable mode needs atoms that are held here, so it isn't among these, and the top's zero-point term keeps a mode too many.", "zero_point_energy_to_add_eV": {"barrier": {"H": -0.067, "D": -0.048}, "reverse_barrier": {"H": -0.025, "D": -0.018}, "reaction_energy": {"H": -0.042, "D": -0.03}}}, "rates": {"about": "Estimates as (kT/h) exp(−barrier/kT), with any zero-point term above, and with no entropy or tunnelling. They are for atoms that already lie as at that end, so the supply of a reactant isn't in them. A barrier under 0.15 eV has none, nor has a path with no top between its ends, or an end that is held or that lies over a dip. The isotope ratio is from the harmonic partition functions of the modes above. An error of 0.1 eV is a factor of 18 at 125 °C, and of 6 at 400 °C.", "forward at 125 °C": {"log10_per_second": {"HSE06": 8.8, "HISS": 7.8, "r²SCAN": 8.7}, "spread_in_decades": 1.0, "rate_over_that_with_D_for_every_moving_H": 1.7}, "forward at 400 °C": {"log10_per_second": {"HSE06": 10.7, "HISS": 10.1, "r²SCAN": 10.7}, "spread_in_decades": 0.6, "rate_over_that_with_D_for_every_moving_H": 1.4}, "reverse at 125 °C": {"log10_per_second": {"HSE06": -5.2, "HISS": -7.5, "r²SCAN": -5.2}, "spread_in_decades": 2.3, "rate_over_that_with_D_for_every_moving_H": 0.9}, "reverse at 400 °C": {"log10_per_second": {"HSE06": 2.4, "HISS": 1.1, "r²SCAN": 2.4}, "spread_in_decades": 1.3, "rate_over_that_with_D_for_every_moving_H": 0.9}}, "electrons_in_HSE06": {"gap of Si, eV": 1.13, "start": {"iao_charges": {"H254": 0.04, "H255": -0.04, "Si169": 1.08, "Si1": 0.38, "Si6": 0.64}, "localised orbitals over the valence edge of Si": [{"eV": 0.72, "spin": "both", "filling": 0.0, "largest_shares": {"Si6": 0.28, "Si1": 0.07, "N125": 0.05, "Si14": 0.05}}]}, "top": {"iao_charges": {"H254": 0.07, "H255": -0.01, "Si169": 1.08, "Si1": 0.49, "Si6": 0.63}, "localised orbitals over the valence edge of Si": [{"eV": 1.4, "spin": "both", "filling": 0.0, "largest_shares": {"Si1": 0.06, "H254": 0.05, "Si13": 0.04, "Si169": 0.04}}]}, "end": {"iao_charges": {"H254": -0.15, "H255": -0.17, "Si169": 1.26, "Si1": 0.63, "Si6": 0.65}, "localised orbitals over the valence edge of Si": [{"eV": 1.0, "spin": "both", "filling": 0.0, "largest_shares": {"Si6": 0.13, "Si1": 0.1, "H255": 0.09, "Si11": 0.04}}]}}, "ends_in_HSE06": {"start": [{"atom": "H254", "bonds_angstrom": {"H255": 0.747}}, {"atom": "H255", "bonds_angstrom": {"H254": 0.747}}, {"atom": "Si169", "bonds_angstrom": {"N241": 1.732, "N249": 1.75, "N198": 1.798, "Si1": 2.489}, "bond_angles_degrees": [90.1, 90.2, 99.9, 103.7, 121.2, 144.0]}, {"atom": "Si1", "bonds_angstrom": {"N246": 1.821, "Si13": 2.349, "Si169": 2.489, "Si11": 2.545}, "bond_angles_degrees": [86.1, 95.7, 97.3, 101.8, 129.4, 153.5]}, {"atom": "Si6", "bonds_angstrom": {"N125": 1.67, "Si15": 2.299, "Si14": 2.379}, "bond_angles_degrees": [106.0, 121.9, 123.7]}], "end": [{"atom": "H254", "bonds_angstrom": {"Si169": 1.452}}, {"atom": "H255", "bonds_angstrom": {"Si1": 1.701, "Si6": 1.784}, "bond_angles_degrees": [164.1]}, {"atom": "Si169", "bonds_angstrom": {"H254": 1.452, "N241": 1.688, "N249": 1.711, "N198": 1.78}, "bond_angles_degrees": [93.2, 105.7, 106.9, 111.3, 114.2, 122.8]}, {"atom": "Si1", "bonds_angstrom": {"H255": 1.701, "N246": 1.765, "Si13": 2.264, "Si11": 2.537}, "bond_angles_degrees": [95.7, 96.9, 109.2, 111.6, 112.0, 126.5]}, {"atom": "Si6", "bonds_angstrom": {"N125": 1.699, "H255": 1.784, "Si15": 2.298, "Si14": 2.401}, "bond_angles_degrees": [90.8, 104.3, 107.0, 116.4, 116.4, 119.5]}]}, "near_atoms_in_HSE06_angstrom": {"start": {"H255": [0.17, -1.04, -1.26], "H254": [0.54, -0.76, -1.85], "Si6": [1.44, 0.57, 0.2], "Si1": [-2.09, 0.37, -0.39], "Si15": [1.36, -1.43, 1.33], "N125": [2.46, 0.32, -1.1], "Si13": [-2.32, -1.3, 1.24], "Si169": [-0.96, 1.46, -2.32], "Si25": [-0.53, -1.26, 2.72], "N220": [-0.54, -3.08, -0.77], "H126": [2.78, -0.67, -1.24], "Si14": [1.23, 2.7, 1.24], "Si5": [0.94, -3.41, 0.06], "N198": [-0.11, 0.48, -3.57], "Si11": [-2.5, 2.49, 0.97], "N246": [-3.16, -0.43, -1.62], "Si188": [-0.22, -3.05, -2.5], "N196": [-1.35, -1.98, -3.2], "N241": [-0.09, 2.87, -2.83], "Si195": [3.47, 1.53, -1.81], "N203": [1.31, -2.66, -3.3], "N249": [-2.52, 1.79, -3.05], "Si170": [-0.82, -0.86, -4.39], "Si173": [-3.85, 0.96, -2.38], "Si189": [1.5, 3.41, -2.99], "Si176": [0.19, 1.97, -4.37], "Si2": [-1.86, 4.57, 0.0], "N131": [-4.76, 1.82, -1.21], "H120": [-2.23, 4.74, -1.43], "Si180": [-2.45, 1.57, -4.77], "N232": [-1.02, 2.28, -5.54]}, "top, those over 0.1 Å from the start": {"H255": [0.0, 0.0, 0.0], "H254": [-0.34, 0.52, -0.61], "Si6": [1.54, 0.51, 0.24], "Si1": [-2.31, 0.38, -0.4], "Si15": [1.5, -1.47, 1.41], "N125": [2.36, 0.25, -1.21], "N220": [-0.49, -2.95, -0.76], "N246": [-3.27, -0.43, -1.67]}, "end, those over 0.1 Å from the start": {"H255": [-0.59, 0.11, -0.13], "H254": [-0.81, 1.71, -1.07], "Si6": [1.14, 0.45, 0.12], "Si1": [-2.29, 0.14, -0.06], "N125": [2.14, 0.28, -1.25], "Si13": [-2.49, -1.53, 1.45], "Si169": [-0.93, 1.79, -2.52], "N220": [-0.52, -2.98, -0.75], "H126": [2.5, -0.68, -1.36], "Si14": [1.18, 2.59, 1.21], "N198": [-0.11, 0.66, -3.62], "N246": [-3.03, -0.36, -1.58], "N196": [-1.28, -1.87, -3.17], "N241": [-0.11, 3.13, -3.13], "Si195": [3.29, 1.45, -1.82], "N249": [-2.54, 1.9, -3.09], "Si170": [-0.78, -0.75, -4.38], "Si189": [1.53, 3.5, -3.13], "Si176": [0.23, 2.08, -4.54], "H120": [-2.27, 4.62, -1.43], "N232": [-1.05, 2.34, -5.64]}}, "run_times": ["r²SCAN relaxation in our DFT code (253 atoms): 48 s on 16 vCPUs (AMD EPYC).", "r²SCAN single point with a search for lower states in our DFT code, 4 runs (253 to 254 atoms): 81 to 313 s each on 16 vCPUs (AMD EPYC, Intel Xeon).", "sketches of the reaction's routes from a model of springs: 6 s on 2 vCPUs (AMD EPYC).", "searches for saddles and their ends with a learned potential, and not DFT (254 atoms): 15 s on one shared H100.", "r²SCAN single point in our DFT code, 3 runs (254 atoms): 55 to 68 s each on 16 vCPUs (AMD EPYC, AMD EPYC 9755, Intel Xeon).", "r²SCAN relaxation of a reaction's end in our DFT code, 6 runs (254 atoms): 101 to 302 s each on 16 vCPUs (AMD EPYC, Intel Xeon).", "search of the reaction's routes with the learned potential PET-MAD (254 atoms): 1,364 s on 16 vCPUs (AMD EPYC).", "r²SCAN elastic band in our DFT code (254 atoms): 990 s on 16 vCPUs (AMD EPYC).", "HSE06 relaxation in our DFT code (253 atoms): 280 s on 16 vCPUs (AMD EPYC).", "HSE06 single point with a search for lower states in our DFT code, 4 runs (253 to 254 atoms): 389 to 1,096 s each on 32 vCPUs (AMD EPYC, AMD EPYC 9755, Intel Xeon).", "HSE06 relaxation of a reaction's end in our DFT code, 2 runs (254 atoms): 214 to 235 s each on 16 vCPUs (AMD EPYC).", "HSE06 elastic band in our DFT code (254 atoms): 2,121 s on 32 vCPUs (AMD EPYC).", "HISS single point with a search for lower states in our DFT code, 4 runs (253 to 254 atoms): 376 to 733 s each on 32 vCPUs (AMD EPYC, Intel Xeon).", "r²SCAN displacements of hydrogen in our DFT code, 3 runs (254 atoms): 229 to 514 s each on 16 vCPUs (AMD EPYC, Intel Xeon)."]}